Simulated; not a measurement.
{"formula": "La2MnRh3Sb4", "space_group": "P-4m2", "property": "magnetocrystalline anisotropy and orbital moments", "method": {"name": "r²SCAN with spin–orbit coupling, in the projected form, by second variation, summed by tetrahedra", "program": "dft", "known_error": "On 20 ferromagnetic metals in our tests, given their measured structures and orders, it had the measured easy direction for 16 and the anisotropy constant within a factor of two for 10, but another order can reverse its sign. r²SCAN has no unique form for spins that can tilt. On 60 random magnets with small cells, in the DFT code but with smearing, older PAW data and coarser k-meshes, the spin–orbit part in its multicollinear form, which we trust less, differed from the projected form's by a median of 21%, and had the other sign for 6. In the projected form, second variation came within 10% of self-consistent runs for 56 of the 58 of those that had both."}, "notes": ["The anisotropy is for 0 K, and includes the dipolar energy. We haven't tested the orbital moments against measurements.", "An element's sites are numbered as they come in the structure.", "The remaining notes are on the crystal's structure and ground state.", "r²SCAN can give a metal moments that are too large, or that the real one lacks, and can choose the wrong order."], "structure": {"cell": {"a": 4.56, "c": 10.695}, "sites": [["La", "2g", 0, 0.5, 0.2535], ["Mn", "1a", 0, 0, 0], ["Rh", "1b", 0.5, 0.5, 0], ["Rh", "2g", 0, 0.5, 0.6183], ["Sb", "1c", 0.5, 0.5, 0.5], ["Sb", "1d", 0, 0, 0.5], ["Sb", "2g", 0, 0.5, 0.8633]], "relaxed_in": "r²SCAN", "starting_structure": "a calculated one from the Alexandria database"}, "values": {"anisotropy_constant_MJ_per_m3": -0.17, "anisotropy_energy_meV_per_magnetic_atom": -0.24, "easy_plane_at_right_angles_to": "c", "direction_is_clear_of_the_k_point_error": true, "field_that_turns_it_out_of_the_plane_T": 2.1, "spin_magnetisation_T": 0.21, "orbital_moments_μB": {"spins along c": {"Mn": 0.019, "Rh1": 0.007, "Rh2": 0.002, "Sb3": 0.003}, "spins along a": {"Mn": 0.024, "Rh1": 0.002, "Rh2": 0.006, "Sb3": 0.002}}}, "ground_state": {"method": "r²SCAN", "program": "dft", "energy_above_hull_meV_per_atom": 47, "magnetic_order": "ferromagnetic"}, "notes_on_the_results": {"notes": ["Spin–orbit coupling is added to the collinear state by second variation. In r²SCAN the spin moments within atomic spheres are Mn 3.97, Rh1 0.09, Rh2 −0.05, Sb3 −0.05 μB.", "The spins lie in the plane at right angles to c. Along c they cost 0.239 meV per magnetic atom more, so K = −0.172 MJ/m³, to within about 0.045 from the k-points and how they are summed.", "In meV per magnetic atom, the energy along a less that along c is made of −0.237 from spin–orbit coupling in second variation with smearing, +0.036 from removing the smearing and −0.039 from the dipolar fields between the atoms (without a sample's shape). Half the change in each element's spin–orbit energy is La −0.037, Mn −0.040, Rh +0.012, Sb −0.141. That splits what two elements cause together equally between them, and would add up to the first part if second order were exact.", "Orbital moments are means over a site's atoms, projected on orthogonalised (Löwdin) atomic orbitals, in second variation, and positive where parallel to the atom's spin.", "As a magnet it has no easy axis, and so no magnetic hardness.", "The dipolar part is summed over the spin density of the run without spin–orbit coupling. It leaves out each atom's field on itself, taking an atom to be all the points that lie nearest to it. With touching spheres as the atoms, it would be −0.035 meV per magnetic atom, in place of −0.039.", "In its projected form, r²SCAN sees the spin density only along the direction that is being tested, so a tilt of the spins away from that direction has no exchange field.", "The finest k-mesh has 5,832 points. The directions' energies are summed on it by tetrahedra, which have no smearing but converge more slowly with the k-mesh. The density, the spin and orbital moments and the elements' shares have a Gaussian smearing of 0.1 eV. The PAW data and the cutoff, of 528 eV, are the defaults of the DFT code."]}, "run_times": {"this_property": ["r²SCAN single point (10 atoms, 216 k-points, spin-polarised): 52 s on 4 vCPUs (Intel Xeon).", "NumPy and SciPy, dipolar sum over the spin density: 9 s on 4 vCPUs (Intel Xeon).", "r²SCAN single point with force-theorem magnetic anisotropy, continued from the converged state, 2 runs (10 atoms, 216 k-points, spin-polarised): 6.8 min (1,728-point k-mesh for the non-self-consistent bands) and 13 min (5,832-point k-mesh for the non-self-consistent bands) on 4 vCPUs (Intel Xeon).", "Together these used 85 vCPU-minutes."]}}